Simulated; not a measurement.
{"formula": "Ba2Ir3O9", "space_group": "I23", "property": "a calculation that gave no result", "of": {"calculation": "the Raman spectrum"}, "method": {"name": "the Raman spectrum, for the crystal as relaxed in r²SCAN", "program": "dft"}, "notes": ["The remaining notes are on the crystal's structure and ground state.", "Without a U, r²SCAN can turn an insulating oxide or halide with moments into a metal.", "The magnetic orders were compared without spin–orbit coupling, which is strong on Ir, and can change which is lowest.", "r²SCAN can give a metal moments that are too large, or that the real one lacks, and can choose the wrong order."], "caution": "The crystal's structure or ground state is in some doubt; see the notes after the results.", "structure": {"cell": {"a": 9.455}, "sites": [["Ba", "8c", 0.1893, 0.1893, 0.1893], ["Ir", "12e", 0.3435, 0.5, 0], ["O", "12d", 0.3594, 0, 0], ["O", "24f", 0.0154, 0.3433, 0.7053]], "relaxed_in": "r²SCAN", "starting_structure": "a calculated one from the Materials Project"}, "ground_state": {"method": "r²SCAN", "program": "dft", "energy_above_hull_meV_per_atom": 0, "magnetic_order": "antiferromagnetic"}, "notes_on_the_results": {"notes": ["It was stopped before it finished.", "The remaining notes are on the crystal's structure and ground state.", "In its magnetic order, a distortion shifts atoms by up to 0.02 Å, which is averaged out in the structure that is given.", "Spin–orbit coupling takes the ground state's density of states at the Fermi level from 0.33 to 0.49 per eV per atom.", "Spin–orbit coupling takes the ground state's largest spin moment from 0.42 to 0.13 μB."]}, "run_times": {"this_calculation": ["r²SCAN finite-difference Γ-point phonons with their ground state, unfinished (56 atoms, 108 k-points, spin-polarised): 20 h on 16 vCPUs (AMD EPYC)."]}}